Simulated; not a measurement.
{"formula": "Ba2ZnWO6", "space_group": "Fm-3m", "property": "the electronic and static permittivities, Born charges and optical vibrations at Γ", "method": {"name": "the dielectric response, starting from the crystal as relaxed in PBEsol", "program": "our DFT code", "run_in": "PBEsol", "as_run": ["Our DFT code calculated the response to a field and the vibrations at Γ by perturbation theory in PBEsol, for the relaxed crystal."], "by_quantity": ["birefringence: PBEsol, of the electrons alone, at long wavelengths; in size", "refractive index: PBEsol, of the electrons alone, at long wavelengths"], "in_general": "Perturbation theory gives the electronic permittivity and, except in most magnets, the Born charges. Where it can't take the ground state's functional, another stands in. Harmonic vibrations give the ions' part. Against measurements, r²SCAN's electronic permittivity was typically 5% off (HSE06's 2%), at worst 31% high or 66% low, and the top frequency 3%. Across 120 crystals, r²SCAN's static permittivity was typically 4% off below 20, and 21% above. Our DFT code gives the electrons' response and force constants. A repeat uses VASP. Our own scripts take slopes where runs give only forces or Berry phases, impose symmetry and sum rules, find the modes, and apply Gonze and Lee's formulas."}, "notes": ["Our DFT code calculated the response to a field and the vibrations at Γ by perturbation theory in PBEsol, for the relaxed crystal."], "structure": {"cell": {"a": 8.079}, "sites": [["Ba", "8c", 0.25, 0.25, 0.25], ["Zn", "4a", 0, 0, 0], ["W", "4b", 0.5, 0.5, 0.5], ["O", "24e", 0.2617, 0, 0]], "relaxed_in": "PBEsol", "starting_structure": "a calculated one from the Materials Project"}, "values": {"electronic_permittivity": 5.01, "static_permittivity": 33.1, "refractive_index": 2.239, "birefringence": 0, "lowest_optical_vibration_at_Γ_in_cm⁻¹": 106, "highest_vibration_at_Γ_without_the_longitudinal_shift_in_cm⁻¹": 808, "highest_vibration_at_Γ_with_the_longitudinal_shift_in_cm⁻¹": 808}, "notes_on_the_results": {"notes": ["Electronic permittivity ε∞, with the ions held: 5.01. Well below the gap and above the vibrations, the mean gives a refractive index of 2.239.", "Born charges in e, as means over directions: Ba +2.86, Zn +3.20, W +7.04, O −2.66 (principal values −4.14, −1.92 and −1.92).", "Static permittivity, with the ions free and the cell held: 33.1. Of the 28.1 that the ions add to the mean, 13.8 comes from the vibration at 156 cm⁻¹ (kinetic energy 78% Zn and 20% O), 7.61 from that at 124 cm⁻¹ (55% Ba, 23% W and 16% O) and 5.33 from that at 289 cm⁻¹ (52% O and 42% W). The polar vibrations' mean frequency, weighted by what each adds and taken over inverse squares, is 158 cm⁻¹.", "Optical vibrations at Γ, without the longitudinal shift, in cm⁻¹: 106 (×3), 114 (×3), 124* (×3), 156* (×3), 240 (×3), 289* (×3), 413 (×3), 545 (×2), 578* (×3), 808. Those marked * are infrared-active. The lowest one's kinetic energy is 100% O, and the highest one's 100% O. With the field that a long polar wave brings, the polar vibrations reach 698 cm⁻¹ at most, so the highest frequency is still the 808 of one that isn't polar."]}, "run_times": {"this_calculation": ["Our DFT code, PBEsol DFPT Γ-point phonons, permittivity and Born charges with their ground state (10 atoms, 4×4×4 k-mesh, 4×4×4 k-mesh for the field's response in a reduced basis): 2.1 min on 4 vCPUs (Intel Xeon)."]}}